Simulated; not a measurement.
{"material": "Im-3m K(110) on Pnma IrSi(011)", "family": "joints between two conductors", "design": {"substrate": "IrSi", "film": "K", "fit": 1}, "method": "One abrupt interface between two stoichiometric slabs in vacuum, at 0 K, with the film strained to the substrate. Indices are on the axes of each space group's standard setting. Each crystal was relaxed beforehand in r²SCAN+rVV10 in VASP. The learned potential PET-MAD ranked its faces and endings, and with D3 chose the arrangement, and but for magnetic metals and some other magnets set the film's thinning and inner displacements and each slab's far face, which DFT holds as they are. r²SCAN+rVV10 in our DFT code (PAW, 480 eV, dipole correction) relaxed up to 6 Å on each side of the interface, and the same atoms of each slab alone, for up to three pairs of endings. The values are those of the pair with the highest work of separation less the cost of its two cuts, which is the potential's less what the bare slabs gain in DFT.", "check_against_measurements": {"summary": "The works were compared with published values for 30 pairs. The 6 pairs of solid elements, whose values rest on estimated surface energies, were 0.27 J/m² off (root mean square), but the 24 of a metal on a carbide, nitride or boride, mostly measured as liquid drops and then raised by 28% (the median by which the solid metals' calculated surface energies exceed their liquids' measured surface tensions), were 1.3 J/m² too high on average, and their differences hardly beat predicting none (1.15 against 1.26 J/m²). The work functions of 41 faces, nearly all of elements, were 0.31 eV off, and 0.11 eV too low on average. Works between other compounds, and the distance, are unchecked. About a fifth of the library was added after this comparison: most of its magnets, ordered alloys and semimetals, every crystal of over 24 atoms, and those with Pr, Nd or a noble gas.", "properties": {"work of separation": {"bar": "missed, with an error in a change of 1.18 J/m², against a bar of 0.45 and 1.44 for predicting no change", "least_change_taken_as_resolved": "1.45 J/m²"}, "contact potential": {"bar": "missed, with an error in a change of 0.41 eV, against a bar of 0.30 and 0.82 for predicting no change", "least_change_taken_as_resolved": "0.45 eV"}}}, "warnings": ["Nothing tests how far the two crystals would react in time, or whether this interface could be grown. Other faces, endings or oxygen contents can give very different values."], "caution": "Some of these results are doubtful; see the notes after them.", "substrate": {"formula": "IrSi", "space_group": "Pnma", "lattice_lengths_A": [5.529, 3.248, 6.244], "face": "(011)", "cells_in_the_ending": 1, "outer_planes_before_relaxing": "Si₂, Ir₄ at 0.9 Å, Si₂ at 1.8 Å, Si₂ at 2.9 Å", "on_the_relaxed_bare_face": "each element's outermost atom lies at a depth of 0.0 Å for Si and 0.6 Å for Ir", "bare_work_function_eV": 4.9}, "film": {"formula": "K", "space_group": "Im-3m", "lattice_lengths_A": [5.304, 5.304, 5.304], "face": "(110)", "cells_in_the_ending": 1, "outer_planes_before_relaxing": "K, K at 3.8 Å", "note": "The lattice lengths are the unstrained crystal's, and the bare levels the strained film's.", "bare_work_function_eV": 2.43}, "fit": "4 cells of K(110) on 2 of IrSi(011), with [1-1-1] along [11-1], in 77.8 Å² and 80 atoms; the film is strained by +2.9% and −4.9% in the plane and −0.5% along its normal", "values": {"work_of_separation_J_per_m2": 1.3, "shortest_distance_across_A": 3.28, "contact_potential_eV": -2.47}, "standard_errors": {}, "definitions": {"work_of_separation_J_per_m2": "The energy to part the interface into two relaxed slabs, with the film still strained.", "shortest_distance_across_A": "The shortest distance between an atom of the substrate and one of the film.", "contact_potential_eV": "The film's work function less the substrate's, on the bare faces that join."}, "search": ["the learned potential PET-MAD, with D3's dispersion, relaxed 32 placings, and has a work of separation of 1.26 J/m² for this one", "IrSi ends, before relaxing and in one cell of its face, in Si₂, Ir₄ at 0.9 Å, Si₂ at 1.8 Å, Si₂ at 2.9 Å"], "other_endings": [], "bonding": "shortest distance across 3.28 Å (K–Ir, the film's atom first); contacts within 1.17 times their covalent radii and 0.7 Å of both atoms' shortest: K–Ir 15.4 per nm² at 3.28–3.70 Å, K–Si 12.8 per nm² at 3.40–3.65 Å", "structure": {"cell_A": [[5.529, 7.038, 0.0], [-5.529, 7.038, 0.0], [0.0, 0.0, 38.4]], "symbols": "Si Si Ir Ir Ir Ir Si Si Si Si Ir Ir Ir Ir Si Si Si Si Ir Ir Ir Ir Si Si Si Si Ir Ir Ir Ir Si Si Si Si Ir Ir Ir Ir Si Si Si Si Ir Ir Ir Ir Si Si Si Si Ir Ir Ir Ir Si Si Si Si Ir Ir Ir Ir Si Si K K K K K K K K K K K K K K K K", "substrate_atoms": 64, "positions_from_the_learned_potential_A": [[-3.74, 8.05, 7.42], [0.97, 4.54, 7.42], [-2.74, 10.1, 8.05], [-0.02, 13.62, 8.05], [2.69, 6.02, 8.27], [0.07, 2.5, 8.26], [-1.72, 8.07, 8.92], [-1.05, 11.59, 8.93], [1.73, 2.49, 10.07], [1.03, 6.01, 10.07], [2.76, 4.5, 10.87], [0.0, 8.02, 10.87], [-2.75, 7.54, 11.05], [-0.02, 4.02, 11.06], [-1.78, 9.55, 11.88], [4.54, 6.04, 11.88], [1.76, 4.05, 12.96], [-4.52, 7.57, 12.96], [2.75, 6.06, 13.77], [0.01, 9.58, 13.77], [-2.76, 9.12, 14.0], [-0.01, 5.6, 14.0], [-1.72, 11.12, 14.78], [-1.04, 7.6, 14.78], [1.72, 5.6, 15.9], [1.05, 2.08, 15.91], [-2.71, 7.63, 16.63], [-0.05, 11.15, 16.63], [2.75, 3.58, 16.84], [0.02, 0.06, 16.85], [3.73, 5.62, 17.49], [-0.96, 9.14, 17.48], [1.79, 8.05, 7.42], [0.97, 11.57, 7.42], [2.78, 10.1, 8.05], [-0.02, 6.58, 8.05], [-2.84, 6.02, 8.27], [0.07, 9.53, 8.26], [3.81, 8.07, 8.92], [-1.05, 4.55, 8.93], [1.73, 9.53, 10.07], [-4.5, 6.01, 10.07], [-2.77, 4.5, 10.87], [0.0, 0.98, 10.87], [2.78, 7.54, 11.05], [-0.02, 11.06, 11.06], [-1.78, 2.51, 11.88], [-0.99, 6.04, 11.88], [1.76, 11.08, 12.96], [1.01, 7.57, 12.96], [-2.78, 6.06, 13.77], [0.01, 2.55, 13.77], [2.77, 9.12, 14.0], [-0.01, 12.64, 14.0], [-1.73, 4.09, 14.78], [4.49, 7.6, 14.79], [-3.81, 5.6, 15.9], [1.05, 9.12, 15.9], [2.82, 7.63, 16.63], [-0.05, 4.11, 16.62], [-2.78, 3.58, 16.84], [0.02, 7.1, 16.84], [-1.8, 5.62, 17.48], [-0.96, 2.1, 17.49], [-0.1, 1.49, 30.98], [-0.79, 4.13, 27.25], [-0.24, 1.57, 23.46], [0.78, 5.16, 19.52], [2.66, 5.01, 30.98], [1.97, 7.65, 27.25], [2.78, 4.97, 23.5], [1.9, 8.65, 19.55], [1.28, 10.28, 30.98], [0.59, 12.92, 27.25], [1.24, 10.26, 23.8], [0.89, 12.24, 19.54], [-1.48, 6.77, 30.98], [-2.17, 9.41, 27.25], [-1.51, 6.73, 23.37], [-3.56, 8.75, 19.52]], "relaxed_positions_A": [[-3.74, 8.05, 7.42], [0.97, 4.54, 7.42], [-2.74, 10.1, 8.05], [-0.02, 13.62, 8.05], [2.69, 6.02, 8.27], [0.07, 2.5, 8.26], [-1.72, 8.07, 8.92], [-1.05, 11.59, 8.93], [1.73, 2.49, 10.07], [1.03, 6.01, 10.07], [2.76, 4.5, 10.87], [0.0, 8.02, 10.87], [-2.75, 7.54, 11.05], [-0.02, 4.02, 11.06], [-1.78, 9.55, 11.88], [4.54, 6.04, 11.88], [1.75, 3.98, 12.95], [-4.52, 7.5, 12.95], [2.78, 6.02, 13.75], [-0.02, 9.54, 13.75], [-2.79, 9.03, 13.98], [0.02, 5.51, 13.97], [-1.74, 11.06, 14.73], [-1.02, 7.54, 14.73], [1.72, 5.47, 15.88], [1.05, 1.95, 15.88], [-2.71, 7.5, 16.58], [-0.06, 11.02, 16.57], [2.73, 3.45, 16.78], [0.03, -0.06, 16.78], [3.75, 5.49, 17.41], [-0.98, 9.01, 17.41], [1.79, 8.05, 7.42], [0.97, 11.57, 7.42], [2.78, 10.1, 8.05], [-0.02, 6.58, 8.05], [-2.84, 6.02, 8.27], [0.07, 9.53, 8.26], [3.81, 8.07, 8.92], [-1.05, 4.55, 8.93], [1.73, 9.53, 10.07], [-4.5, 6.01, 10.07], [-2.77, 4.5, 10.87], [0.0, 0.98, 10.87], [2.78, 7.54, 11.05], [-0.02, 11.06, 11.06], [-1.78, 2.51, 11.88], [-0.99, 6.04, 11.88], [1.75, 11.02, 12.95], [1.01, 7.5, 12.95], [-2.74, 6.02, 13.75], [-0.02, 2.5, 13.75], [2.74, 9.03, 13.98], [0.02, 12.55, 13.97], [-1.75, 4.02, 14.73], [4.51, 7.54, 14.73], [-3.81, 5.47, 15.88], [1.05, 8.99, 15.88], [2.82, 7.5, 16.57], [-0.06, 3.98, 16.57], [-2.8, 3.46, 16.78], [0.03, 6.97, 16.78], [-1.78, 5.49, 17.42], [-0.98, 1.97, 17.41], [-0.11, 1.49, 30.88], [-0.81, 4.13, 27.15], [-0.2, 1.56, 23.47], [0.99, 5.19, 19.44], [2.65, 5.01, 30.88], [1.96, 7.65, 27.15], [2.77, 5.01, 23.51], [1.82, 8.71, 19.47], [1.27, 10.29, 30.88], [0.58, 12.93, 27.15], [1.24, 10.26, 23.73], [0.91, 12.24, 19.48], [-1.5, 6.77, 30.88], [-2.19, 9.41, 27.15], [-1.5, 6.74, 23.34], [-3.73, 8.72, 19.44]], "largest_force_eV_per_A": 0.048}, "notes_on_the_results": {"warnings": ["The joined cell has rearranged, moving an atom of K in K by 2.1 Å, and another search could end elsewhere."]}, "run_times": ["structure search with the learned potential PET-MAD and D3 (80 atoms): 121 s on 16 vCPUs (Intel Xeon).", "r²SCAN+rVV10 relaxation of a slab in our DFT code, 2 runs (64 to 80 atoms): 42 to 167 s each on 16 vCPUs (AMD EPYC).", "r²SCAN+rVV10 single point of a slab in our DFT code, 2 runs (64 to 80 atoms): 49 to 88 s each on 16 vCPUs (AMD EPYC, Intel Xeon).", "r²SCAN+rVV10 relaxation of a slab in our DFT code (16 atoms): 52 s on 16 vCPUs (Intel Xeon).", "r²SCAN+rVV10 single point of a slab in our DFT code (16 atoms): 105 s on 16 vCPUs (Intel Xeon)."]}